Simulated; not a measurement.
{"formula": "NaCr2ThO8", "space_group": "I-4m2", "property": "refractive index and optical absorption", "method": {"name": "r²SCAN+U by independent particles, moved to HSE06's gap, without excitons, local fields, phonons or spin–orbit coupling", "program": "dft", "known_error": "We have no test on magnets, and in our tests on 54 other crystals with direct gaps over 1.2 eV, it missed the refractive index measured below the gap by 3% on average."}, "notes": ["HSE06 can hold up moments and open a false gap in a compound that is really a metal, as many with one d electron or a mixed valence are.", "The onsets share the error of HSE06's gap. In our tests on 44 magnetic insulators of 3d metals, HSE06 missed the measured gap, mostly an edge of absorption, by 0.7 eV on average, and was usually too wide.", "The remaining notes are on the crystal's structure and ground state.", "r²SCAN+U can choose the wrong magnetic order, or give one to a crystal that really has none."], "caution": "Some of these results are doubtful; see the notes after them.", "values": {"refractive_index_at_long_wavelengths": 2.12, "electronic_permittivity": 4.5, "refractive_index_at_589_nm": 2.37, "refractive_index_at_589_nm_by_polarisation": {"across c": 2.38, "along c": 2.35}, "birefringence_at_long_wavelengths": 0.068, "birefringence_at_589_nm": 0.031, "abbe_number": null, "onset_of_direct_absorption_at_1_per_μm_eV": 2.32, "onset_above_band_gap_eV": 0.19, "onset_of_direct_absorption_at_10_per_μm_eV": 2.38, "direct_absorption_at_589_nm_per_μm": 0, "efficiency_of_an_ideal_solar_cell_0.5_μm_thick_by_direct_absorption_percent": 10.4}, "structure": {"cell": {"a": 7.187, "c": 6.429}, "sites": [["Na", "2a", 0, 0, 0], ["Cr", "2b", 0, 0, 0.5], ["Cr", "2c", 0, 0.5, 0.25], ["Th", "2d", 0, 0.5, 0.75], ["O", "8i", 0.1873, 0, 0.3403], ["O", "8i", 0.3229, 0, 0.9113]], "relaxed_in": "r²SCAN+U (U = 1 eV on Cr)", "starting_structure": "a calculated one from the Alexandria database"}, "ground_state": {"method": "r²SCAN+U", "program": "dft", "energy_above_hull_meV_per_atom": 19, "magnetic_order": "antiferromagnetic"}, "notes_on_the_results": {"notes": ["Every transition is moved up by 1.55 eV, which makes the least direct gap 2.20 eV, as in HSE06. The band gap in HSE06 is 2.13 eV, and without phonons nothing is absorbed between the two.", "The transition across r²SCAN+U's least direct gap is forbidden or nearly so: its Kane energy 2|p|²/m is under 0.01 eV. No transition at that point up to 3.0 eV higher has a mean Kane energy of 1 eV.", "The polarisations' onsets lie close together: their spread, from where one reaches 1 per μm to where all do, is 0.04 eV.", "Up to 9 eV, the mean ε₂, smoothed by 0.1 eV, has 7 peaks, of which the lowest in energy and the most prominent are 3.8 at 2.5 eV, 3.9 at 5.6 eV, 5.3 at 6.8 eV and 6.0 at 8.7 eV.", "The mean index doesn't rise from 656 nm to 486, where it is 2.27 and 1.19, so it has no Abbe number.", "Sunlight (AM1.5G) offers 11.9 mA/cm² above the band gap of 2.13 eV, of which a film 500 nm thick on a mirror, with no reflection at its front, absorbs 6.2 by direct transitions. With only the radiative loss of a perfect absorber with that gap, a film's efficiency would be 10.4%. That is as uncertain as the absorption near the edge.", "The shift exceeds the gap that it corrects, so the strength of the absorption near the edge is uncertain. Where that absorption is strong, the index is uncertain too, even at long wavelengths. In a magnet one shift for all transitions is crude, and those within an ion's own shell, which colour many such crystals, are missing.", "The remaining notes are on the crystal's structure and ground state.", "In our tests on oxides of tetravalent or pentavalent Cr, so narrow a gap in r²SCAN with a U was typically a quarter of HSE06's. So it may be several times too narrow, though the only one that we could set against measurement was too wide."]}, "run_times": {"this_property": ["HSE06 single point with band energies (24 atoms, 36 k-points, bands at 5 k-points, spin-polarised): 50 s on 16 vCPUs (AMD EPYC).", "r²SCAN+U single point with independent-particle optics (24 atoms, 108 k-points, 213 bands, k·p interpolation between the k-points, spin-polarised): 62 s on 16 vCPUs (AMD EPYC).", "r²SCAN+U single point with independent-particle optics (24 atoms, 108 k-points, 1 k-point for the optics, 75 empty bands, spin-polarised): 29 s on 16 vCPUs (AMD EPYC).", "Together these used 38 vCPU-minutes."]}}